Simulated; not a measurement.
{"formula": "AlVO3", "space_group": "P-1", "property": "lattice thermal conductivity", "of": {"temperature_K": 600}, "method": {"name": "the phonons' Boltzmann equation with three-phonon, four-phonon and isotope scattering but none by spins, and wave-like tunnelling between branches, on forces from r²SCAN+U", "program": "The DFT code, phono3py 4.13 and FourPhonon 1.3, with our own scripts for the force constants", "known_error": "Our test against measurement left out runs that failed such a check."}, "notes": ["The crystal is taken as perfectly ordered, and any mixing of its elements on one kind of site, as in a solid solution, would usually lower the conductivity, and greatly if their masses differ widely.", "The forces are those of the antiferromagnetic state that was calculated, at 0 K. Heat that the spins carry is left out, and so is their scattering of phonons. That scattering would lower the lattice's part, above all where the spins are disordered. In our test at 300 K, MnF₂, MnO and MnTe, and NiO and Fe₂O₃ with a U, came out at 0.7 to 1.4 times their measured conductivities, but Cr₂O₃ at 3.4 times.", "An element's sites are numbered in the order in which the structure lists them.", "Wavevectors q are in the reciprocal axes of the conventional cell.", "The remaining notes are on the crystal's structure and ground state.", "The crystal's structure is within 0.1 Å of space group R-3.", "In our tests on oxides, the gap in r²SCAN with a U missed measured ones by 0.5 eV on average, and was about as often too wide as too narrow.", "r²SCAN+U can choose the wrong magnetic order, or give one to a crystal that really has none.", "With a U, an order of the d orbitals can distort a crystal far more than it really does."], "caution": "Some of these results are doubtful; see the notes after them.", "structure": {"cell": {"a": 4.886, "b": 4.891, "c": 5.285, "alpha": 90.08, "beta": 116.94, "gamma": 119.83}, "sites": [["Al", "2i", 0.1996, 0.3505, 0.05], ["V", "2i", 0.2041, 0.8486, 0.5552], ["O", "2i", 0.0057, 0.0579, 0.2398], ["O", "2i", 0.2865, 0.7311, 0.236], ["O", "2i", 0.3254, 0.5558, 0.7629]], "relaxed_in": "r²SCAN+U (U = 1 eV on V)", "starting_structure": "a calculated one from the Materials Project"}, "values": {"conductivity_W_per_m_K": null}, "ground_state": {"method": "r²SCAN+U", "program": "dft", "energy_above_hull_meV_per_atom": 24, "magnetic_order": "antiferromagnetic", "kind_of_order_is_decided_in_this_method": false}, "notes_on_the_results": {"notes": ["The conductivity isn't settled, since the fitted force constants miss the cubic forces by 27.4%, where the limit is 25%. That is a failure of the fit, which in a magnet or a metal can come of the electrons changing their state as the atoms move.", "The solution itself came to 9.11 W/(m K), as a mean over directions. That and the figures below may be far off, and count as no values. The force constants were fitted to the forces in 70 randomly displaced supercells, with Born charges found by perturbation theory with PBEsol+U, on the crystal as relaxed in that, with a U of 2.4 eV on V.", "By direction, the solution came to 8.84 W/(m K) along a, 8.99 along b and 9.38 along c.", "The heat capacity is 4.01 MJ/(m³ K). In displacements as large as classical thermal motion's, the cubic forces are 18% of the harmonic ones. The strongest bonds set that figure, which says little of a loosely held atom. Over all the modes, most of which carry little heat, the phonons' widths are on average 2.5% of their frequencies. Four-phonon collisions make 6% of the scattering of those that carry the heat.", "Half of the heat is carried by phonons below 124 cm⁻¹, and nine tenths below 360, in a spectrum that reaches 786. Half is carried by free paths of over 17 nm, in modes that hold 0.98% of the heat capacity. Half is carried by phonons that are faster than 4.8 km/s, and half by those that live longer than 3.1 ps. These medians follow whichever modes still carry the heat, so more scattering can raise them.", "By frequency, in steps of 50 cm⁻¹ from zero, the shares of the heat are 12, 28, 22, 15, 5, 5, 3, 3, 3 and 2%, with 3% above 500. By branch, counted from the lowest at each wavevector, the first 6 carry 22, 33, 24, 2, 2 and 3%, and the other 24 together 16%.", "These are the 8 modes with the largest shares of the heat on this mesh of 1,089 wavevectors, each with its number of equivalent wavevectors, its frequency, speed and lifetime, and their joint share: branch 3 at q = (0, 0, 1/9), ×2, 78 cm⁻¹, 9.4 km/s, 17 ps, 2.7%; branch 3 at q = (0, 1/11, 0), ×2, 69 cm⁻¹, 9.1 km/s, 13 ps, 1.9%; branch 3 at q = (1/11, −1/11, 0), ×2, 72 cm⁻¹, 9.5 km/s, 12 ps, 1.9%; branch 2 at q = (1/11, 0, 0), ×2, 45 cm⁻¹, 5.2 km/s, 39 ps, 1.8%; branch 2 at q = (0, 1/11, −1/9), ×2, 50 cm⁻¹, 5.4 km/s, 35 ps, 1.7%; branch 3 at q = (1/11, 0, −1/9), ×2, 75 cm⁻¹, 9.2 km/s, 10 ps, 1.6%; branch 2 at q = (−1/11, 1/11, 1/9), ×2, 51 cm⁻¹, 5.3 km/s, 33 ps, 1.6%; branch 2 at q = (1/11, 0, −1/9), ×2, 44 cm⁻¹, 5.3 km/s, 24 ps, 1.2%. The modes nearest Γ also stand for the longer waves that the mesh misses, so their shares, and those of the lowest frequencies, depend on the mesh.", "It would be 6% higher without four-phonon scattering, the same with one isotope of each element, and the same by relaxation times. Tunnelling between modes gives 9% of it, or 0.86 W/(m K), which is left out of the shares of the heat above. Our own correction for the longest sound waves, which phono3py's mesh samples poorly, gives 11% of the conductivity. In grains of 100 nm, whose walls scatter every phonon, it is 7.02 W/(m K), or 77% as much. Of the heat in those grains, tunnelling aside, half is carried below 149 cm⁻¹ and nine tenths below 408, and the lowest three branches carry 71%. With the bulk crystal's tunnelling, the conductivity within such a grain is 6.87 W/(m K) along a, 7.00 along b and 7.13 along c. Tunnelling isn't calculated again for the mean values without four-phonon scattering, with one isotope of each element and in grains, but is held at 0.86 W/(m K).", "By the fitted force constants, the lowest optical mode at Γ is 244 cm⁻¹, with 85% of its kinetic energy on V and 13% on Al; and the lowest mode of the waves that double the cell, at q = (1/2, 1/2, 0), is 164 cm⁻¹, with 46% of its kinetic energy on V, 36% on O (20% on O1 and 14% on O3) and 19% on Al.", "A separate calculation of its harmonic spectrum, by frozen waves, found no imaginary mode at its own wavevectors.", "The remaining notes are on the crystal's structure and ground state.", "The crystal's relaxation began in space group R-3 with 10 atoms in the primitive cell, and didn't keep that symmetry.", "Learned potentials relaxed some other structures of this formula and put them higher, and DFT didn't calculate them, so one may still be lower.", "The magnetic order is undecided, since the states that were compared may fill their orbitals differently."]}, "run_times": {"this_property": ["Drawing of randomly displaced supercells: 2 s on 4 vCPUs (AMD EPYC).", "r²SCAN+U single point, 74 runs (spin-polarised): from 34 s (60 atoms, 12 k-points) to 3.0 min (100 atoms, 18 k-points) on 16 vCPUs (AMD EPYC), summing to 87 min.", "PBEsol+U single point, 4 runs (20 atoms, spin-polarised): from 7 s (32 k-points, light settings) to 13 s (60 k-points) on 4 vCPUs (AMD EPYC), summing to 41 s.", "PBEsol+U single point (20 atoms, 200 k-points, spin-polarised): 16 s on 16 vCPUs (AMD EPYC).", "PBEsol+U search for the lowest filling of the orbitals, 2 runs (20 atoms, 18 k-points, spin-polarised, light settings): 5 to 36 s each on 4 vCPUs (AMD EPYC).", "PBEsol+U relaxation (20 atoms, 60 k-points, spin-polarised, 8 steps): 15 s on 16 vCPUs (AMD EPYC).", "PBEsol+U single point with band energies, 3 runs (20 atoms, 200 k-points, spin-polarised): from 13 s (bands at 15 k-points) to 27 s (bands at 191 k-points) on 16 vCPUs (AMD EPYC), summing to 55 s.", "PBEsol+U DFPT permittivity and Born charges with their ground state (20 atoms, 140 k-points, 192-point k-mesh for the field's response in a reduced basis, spin-polarised): 5.6 min on 16 vCPUs (AMD EPYC).", "phono3py and FourPhonon, phonon Boltzmann transport with three-phonon scattering and randomly sampled four-phonon processes, after a fit of force constants to given forces (10 atoms, 1,089 three-phonon q-points): 14 min on 16 vCPUs (AMD EPYC).", "Together these used 29 vCPU-hours."]}}